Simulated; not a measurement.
{"material": "ZnO with Se on 4.17% of the anion sites, stress-free", "wanted": "its permittivity, stiffness and piezoelectric constants", "series": ["ZnO with n Se on anion sites, in a cell of 48 formula units, stress-free: the number n changes"], "method": "Plane-wave PAW DFT in our DFT code, at 0 K, in a neutral periodic cell of 48 formula units, Zn48O46Se2, with a smooth cutoff centred at 570 eV (510 in HSE06). Structures were searched with the learned potential PET-MAD, and relaxed on the forces of r²SCAN+rVV10. Vacancies and guest anions are on the lowest sites that a search of the stress-free phase found. The cell's a and c are relaxed, and it keeps its hexagonal shape. Values in r²SCAN, PBEsol, LDA and HSE06 are each relaxed again in that functional, on its own lattice. Gaps are between the last filled and the first empty level on four k-points that include Γ, after a search for lower electronic states. Optical permittivities and Born charges are by perturbation theory, on k-points that our DFT code refines. The ions' harmonic response, the stiffness and the Berry phases are by finite differences on a shifted 2×2×2 k-mesh, and in HSE06 on those four points.", "definitions": "Permittivities are relative and at fixed strain, stiffnesses are at fixed field, and piezoelectric constants are the proper ones. All are those of one domain, with no part from moving walls, hopping defects or a change of phase. Axis 3 is c, from a cation to the anion that it bonds along c, and the tensors are averaged about it. d33f = e33/C33 and e31f = e31 − e33·C13/C33 are a clamped film's, kt² = e33²/(e33² + ε₀·ε33·C33), and the sound speed is the longitudinal one at open circuit. The effective polar frequency is that at which one vibration with all the Born charges' strength would give the ions' part of the permittivity. The shifts are means along axis 3, for a field or a strain along it, and linearity is tested only there. Coordinations are Hoppe's effective ones.", "known_errors": ["Mean errors of r²SCAN+rVV10 against measurements at room temperature, with marks that were set beforehand: undoped wurtzites' stiffness, 5% on 15 values (mark 10%); undoped wurtzites' piezoelectric constants, 17% on 6 values (mark 20%); undoped wurtzites' static permittivity, 8% on 5 values (mark 15%); d33 in wurtzite alloys other than AlScN, 57% on 4 values (mark 30%), which misses; their gain in d33, 37% on 6 changes with doping (mark 50%); wurtzites' optical permittivity, 12% on 11 values (mark 10%) and 37% on 5 changes with doping (mark 50%), which misses.", "For ZnO and its alloys alone, the sizes were off by these amounts: static permittivity +12 to +18% (2 values); constants e +9 to +43% (3 values); constants d +71 to +122% (2 values); stiffness −19 to +14% (5 values); optical permittivity +13 to +20% (7 values).", "Most alloys' measured values are films' or resonators', and laboratories differ by up to about half, so that error may not all be the method's. Strained films, GaN's piezoelectric constants and hosts other than AlN, GaN and ZnO weren't checked against measurements.", "Against denser k-meshes, in three alloys, the semilocal permittivities, stiffnesses and e33 moved by 0.2% at most, and the shears' e by under 2%.", "In 8 polar cells VASP, along our DFT code's patterns of shifts, differed on average by 12.6% in the ions' part of ε33, 1.2% in e33 and 0.3% in C33.", "In 12 nitride alloys, the standard deviation between two or three quasi-random arrangements was 0 to 8% in e33, 1 to 12% in d33f and 0 to 5% in ε33."], "phases": {"wurtzite": {"static_permittivity_33": {"r²SCAN+rVV10": 10.07, "r²SCAN": 10.2, "PBEsol": 11.52, "LDA": 10.79, "HSE06": 9.59}, "static_permittivity_11": {"r²SCAN+rVV10": 9.07, "r²SCAN": 9.16, "PBEsol": 10.41, "LDA": 9.77, "HSE06": 8.48}, "optical_permittivity_33": {"r²SCAN+rVV10": 4.68, "r²SCAN": 4.63, "PBEsol": 5.61, "LDA": 5.41, "HSE06": 4.0}, "optical_permittivity_11": {"r²SCAN+rVV10": 4.55, "r²SCAN": 4.49, "PBEsol": 5.48, "LDA": 5.27, "HSE06": 3.89}, "e33_C_per_m2": {"r²SCAN+rVV10": 1.3, "r²SCAN": 1.23, "PBEsol": 1.23, "LDA": 1.31, "HSE06": 1.13}, "e31_C_per_m2": {"r²SCAN+rVV10": -0.62, "r²SCAN": -0.59, "PBEsol": -0.59, "LDA": -0.63, "HSE06": -0.52}, "e15_C_per_m2": {"r²SCAN+rVV10": -0.51, "r²SCAN": -0.47, "PBEsol": -0.47, "LDA": -0.51, "HSE06": -0.42}, "d33_pm_per_V": {"r²SCAN+rVV10": 12.0, "r²SCAN": 11.1, "PBEsol": 11.4, "LDA": 11.3, "HSE06": 9.5}, "d31_pm_per_V": {"r²SCAN+rVV10": -6.0, "r²SCAN": -5.5, "PBEsol": -5.7, "LDA": -5.7, "HSE06": -4.6}, "d15_pm_per_V": {"r²SCAN+rVV10": -14.1, "r²SCAN": -12.7, "PBEsol": -13.4, "LDA": -13.7, "HSE06": -10.0}, "d33f_pm_per_V": {"r²SCAN+rVV10": 5.9, "r²SCAN": 5.67, "PBEsol": 5.81, "LDA": 5.59, "HSE06": 5.26}, "e31f_C_per_m2": {"r²SCAN+rVV10": -1.28, "r²SCAN": -1.2, "PBEsol": -1.2, "LDA": -1.29, "HSE06": -1.04}, "thickness_coupling_kt2_percent": {"r²SCAN+rVV10": 7.9, "r²SCAN": 7.2, "PBEsol": 6.6, "LDA": 7.1, "HSE06": 6.6}, "C33_GPa": {"r²SCAN+rVV10": 220, "r²SCAN": 218, "PBEsol": 212, "LDA": 234, "HSE06": 215}, "C11_GPa": {"r²SCAN+rVV10": 203, "r²SCAN": 201, "PBEsol": 194, "LDA": 212, "HSE06": 203}, "C12_GPa": {"r²SCAN+rVV10": 126, "r²SCAN": 121, "PBEsol": 117, "LDA": 131, "HSE06": 114}, "C13_GPa": {"r²SCAN+rVV10": 112, "r²SCAN": 107, "PBEsol": 104, "LDA": 117, "HSE06": 99}, "C44_GPa": {"r²SCAN+rVV10": 36, "r²SCAN": 37, "PBEsol": 35, "LDA": 37, "HSE06": 42}, "sound_speed_along_c_km_per_s": {"r²SCAN+rVV10": 6.42, "r²SCAN": 6.39, "PBEsol": 6.28, "LDA": 6.48, "HSE06": 6.37}, "gap_eV": {"r²SCAN+rVV10": 1.13, "r²SCAN": 1.17, "PBEsol": 0.63, "LDA": 0.71, "HSE06": 2.23}, "lattice_constants_A": {"r²SCAN+rVV10": [3.254, 5.245], "r²SCAN": [3.264, 5.261], "PBEsol": [3.257, 5.26], "LDA": [3.216, 5.199], "HSE06": [3.279, 5.27]}, "what_explains_them_in_r²SCAN+rVV10": {"c_over_a": 1.612, "mean_u": 0.3794, "least_and_most_buckling_of_a_column_A": [0.2, 0.68], "volume_per_cation_site_A3": 24.04, "density_g_per_cm3": 5.801, "by_element": {"Zn": {"coordination": 3.9, "bond_A": 1.975, "bader_charge_e": 1.27, "born_charge_11_33_e": [2.09, 2.17], "shift_against_O_pm_per_MV_per_cm": 0.33, "shift_against_O_pm_per_percent_of_strain": 1.35}, "O": {"coordination": 4.0, "bond_A": 1.972, "bader_charge_e": -1.29, "born_charge_11_33_e": [-2.13, -2.18]}, "Se": {"coordination": 4.3, "bond_A": 2.39, "bader_charge_e": -0.9, "born_charge_11_33_e": [-1.31, -1.86], "shift_against_O_pm_per_MV_per_cm": 0.18, "shift_against_O_pm_per_percent_of_strain": -0.01}}, "vacancies'_and_guest_anions'_sites": [{"what": "Se", "bonded_sites": ["Zn", "Zn", "Zn", "Zn"]}, {"what": "Se", "bonded_sites": ["Zn", "Zn", "Zn", "Zn"]}], "effective_polar_frequency_11_33_per_cm": [392, 369], "ions'_part_of_the_permittivity_33": {"linear": 5.39, "between fields of ±1 MV/cm": 5.39}, "with_the_ions_clamped": {"e33_C_per_m2": -0.66, "C33_GPa": 305}, "ions'_part_of_e33_C_per_m2": {"linear": 1.96, "between strains of ±0.5%": 1.96}}}}, "changes": {"from": "ZnO, stress-free", "the wurtzite phase's static permittivity along c": {"r²SCAN+rVV10": 0.55, "r²SCAN": 0.55, "PBEsol": 0.66, "LDA": 0.68, "HSE06": 0.55, "methods_agree_on_the_sign": "yes"}, "the wurtzite phase's e33, in C/m²": {"r²SCAN+rVV10": -0.03, "r²SCAN": -0.03, "PBEsol": -0.02, "LDA": -0.01, "HSE06": -0.03, "methods_agree_on_the_sign": "too close to tell"}, "the wurtzite phase's d33 with its plane clamped, in pm/V": {"r²SCAN+rVV10": -0.05, "r²SCAN": -0.04, "PBEsol": 0.06, "LDA": 0.08, "HSE06": -0.04, "methods_agree_on_the_sign": "too close to tell"}, "the wurtzite phase's thickness coupling kt², in %": {"r²SCAN+rVV10": -0.7, "r²SCAN": -0.6, "PBEsol": -0.3, "LDA": -0.4, "HSE06": -0.5, "methods_agree_on_the_sign": "yes"}, "the wurtzite phase's C33, in GPa": {"r²SCAN+rVV10": -3, "r²SCAN": -3, "PBEsol": -5, "LDA": -5, "HSE06": -4, "methods_agree_on_the_sign": "yes"}}, "r²SCAN+rVV10_structure_of_the_wurtzite_phase": {"cell_A": [[9.761, 0.0, 0.0], [0.0, 11.271, 0.0], [0.0, 0.0, 10.49]], "fractional_positions": {"Zn": "0.0007 0.0009 0.0017; 0.1667 0.2474 0.0017; 0.9984 0.1668 0.2510; 0.1667 0.4105 0.2522; 0.0007 0.0009 0.5017; 0.1667 0.2474 0.5017; 0.9984 0.1668 0.7510; 0.1667 0.4105 0.7522; 0.0027 0.4988 0.0022; 0.1667 0.7506 0.0030; 0.0069 0.6609 0.2540; 0.1667 0.9158 0.2546; 0.0027 0.4988 0.5022; 0.1667 0.7506 0.5030; 0.0069 0.6609 0.7540; 0.1667 0.9158 0.7546; 0.3326 0.0009 0.0017; 0.4978 0.2535 0.0013; 0.3350 0.1668 0.2510; 0.4968 0.4257 0.2528; 0.3326 0.0009 0.5017; 0.4978 0.2535 0.5013; 0.3350 0.1668 0.7510; 0.4968 0.4257 0.7528; 0.3307 0.4988 0.0022; 0.4985 0.7466 0.0017; 0.3264 0.6609 0.2540; 0.4707 0.8993 0.2515; 0.3307 0.4988 0.5022; 0.4985 0.7466 0.5017; 0.3264 0.6609 0.7540; 0.4707 0.8993 0.7515; 0.6667 0.0009 0.9506; 0.8355 0.2535 0.0013; 0.6667 0.2015 0.2514; 0.8365 0.4257 0.2528; 0.6667 0.0009 0.4506; 0.8355 0.2535 0.5013; 0.6667 0.2015 0.7514; 0.8365 0.4257 0.7528; 0.6667 0.5010 0.0021; 0.8348 0.7466 0.0017; 0.6667 0.6676 0.2519; 0.8626 0.8993 0.2515; 0.6667 0.5010 0.5021; 0.8348 0.7466 0.5017; 0.6667 0.6676 0.7519; 0.8626 0.8993 0.7515", "O": "0.0084 0.0017 0.1893; 0.1667 0.2466 0.1902; 0.9988 0.1666 0.4404; 0.1667 0.4135 0.4410; 0.0084 0.0017 0.6893; 0.1667 0.2466 0.6903; 0.9988 0.1666 0.9404; 0.1667 0.4135 0.9410; 0.0057 0.4984 0.1904; 0.1667 0.7508 0.1919; 0.0029 0.6647 0.4419; 0.1667 0.9161 0.4421; 0.0057 0.4984 0.6904; 0.1667 0.7508 0.6919; 0.0029 0.6647 0.9419; 0.1667 0.9161 0.9421; 0.3249 0.0017 0.1893; 0.4919 0.2616 0.1894; 0.3345 0.1666 0.4404; 0.4992 0.4205 0.4412; 0.3249 0.0017 0.6893; 0.4919 0.2616 0.6894; 0.3345 0.1666 0.9404; 0.4992 0.4205 0.9412; 0.3276 0.4984 0.1904; 0.4938 0.7376 0.1899; 0.3305 0.6647 0.4419; 0.4903 0.9103 0.4367; 0.3276 0.4984 0.6904; 0.4938 0.7376 0.6899; 0.3305 0.6647 0.9419; 0.4904 0.9103 0.9367; 0.8415 0.2616 0.1894; 0.6667 0.1788 0.4365; 0.8341 0.4205 0.4412; 0.8415 0.2616 0.6894; 0.6667 0.1788 0.9365; 0.8341 0.4205 0.9412; 0.6667 0.5011 0.1912; 0.8396 0.7376 0.1899; 0.6667 0.6674 0.4409; 0.8430 0.9103 0.4367; 0.6667 0.5011 0.6912; 0.8396 0.7376 0.6899; 0.6667 0.6674 0.9409; 0.8430 0.9103 0.9367", "Se": "0.6667 0.0020 0.1811; 0.6667 0.0020 0.6811"}}, "run_times": ["one phase's search with PET-MAD, and its r²SCAN+rVV10 relaxations in our DFT code, 2 runs (96 atoms): 437 to 467 s each on 8 vCPUs (AMD EPYC).", "r²SCAN+rVV10 relaxations and responses to fields and strains, for 1 phase, in our DFT code (96 atoms): 7,072 s on 16 vCPUs (Intel Xeon 6975P-C).", "the phases relaxed again in r²SCAN, in our DFT code, with steps from PET-MAD (96 atoms): 54 s on 8 vCPUs (Intel Xeon).", "r²SCAN relaxations and responses to fields and strains, for 1 phase, in our DFT code (96 atoms): 4,081 s on 16 vCPUs (AMD EPYC).", "the phases relaxed again in PBEsol, in our DFT code, with steps from PET-MAD (96 atoms): 42 s on 8 vCPUs (Intel Xeon).", "PBEsol relaxations and responses to fields and strains, for 1 phase, in our DFT code (96 atoms): 2,291 s on 16 vCPUs (Intel Xeon).", "the phases relaxed again in LDA, in our DFT code, with steps from PET-MAD (96 atoms): 75 s on 8 vCPUs (Intel Xeon).", "LDA relaxations and responses to fields and strains, for 1 phase, in our DFT code (96 atoms): 2,547 s on 16 vCPUs (AMD EPYC).", "HSE06 relaxations and responses to fields and strains, for 1 phase, in our DFT code (96 atoms): 13,514 s on 16 vCPUs (Intel Xeon)."]}